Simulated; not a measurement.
{"formula": "Ca2Pd2Zn15", "space_group": "R-3m", "property": "relaxed structure and formation energy", "method": {"name": "r²SCAN", "program": "dft", "known_error": "On alloys and other crystals with few anions or none in our tests, it missed measured formation enthalpies by 0.05 eV per atom and volumes by 1.5% on average. Its competing phases and elements may have used any of our builds. Put on one zero, their energies agreed within 0.13 meV per atom in nine of ten, but about one magnetic run in fifty ended in another state."}, "notes": ["A learned potential took the relaxation's first steps, and DFT finished it. No distortion of lower symmetry was looked for, except any that an order of spins or orbitals brings, so the crystal may be unstable against one.", "The hull is built from a list of measured and predicted phases of these elements, in the same method. Most of those were relaxed by a learned potential and then loosely by DFT, which in a few left the potential's cell as it was.", "In our tests the cohesive energies of 22 transition metals missed by 0.4 eV per atom on average, and a compound carries its elements' errors in proportion.", "The states at the Fermi level are averaged over about 0.1 eV.", "A label such as Zn1 counts that element's sites, in the structure's order.", "The formation energy is relative to fcc Ca, fcc Pd (ferromagnetic in r²SCAN, unlike the real metal; the moments lower that metal by about 10 meV per Pd atom) and hcp Zn.", "Our list of phases has no other structure of this formula, so none was compared."], "values": {"formation_energy_eV_per_atom": -0.312, "energy_above_hull_meV_per_atom": 12, "cohesive_energy_eV_per_atom": 2.12, "band_gap_eV": 0.0, "states_at_fermi_level_per_eV_per_atom": 0.25, "unenhanced_sommerfeld_coefficient_mJ_per_K2_per_mol_of_atoms": 0.59, "density_g_per_cm3": 7.05, "volume_Å3_per_atom": 15.78, "magnetic_order": "none", "dimensions_of_bonding": 3, "is_polar": false, "nearest_neighbours_Å": {"Zn–Zn": 2.53, "Pd–Zn": 2.7, "Ca–Pd": 2.98}, "neighbours": {"Ca": "1 Pd at 2.98 Å and 18 Zn at 3.20 to 3.42 Å", "Pd": "12 Zn (3 at 2.70, 3 at 2.76 and 6 at 2.93 Å), 1 Pd at 2.80 Å and 1 Ca at 2.98 Å", "Zn1": "8 Zn (4 at 2.53 and 4 at 2.60 Å), 2 Pd at 2.70 Å and 2 Ca at 3.41 Å [icosahedron]", "Zn2": "8 Zn at 2.53 to 2.75 Å, 2 Pd at 2.93 Å and 2 Ca at 3.21 Å [distorted icosahedron]", "Zn3": "8 Zn (4 at 2.60, 2 at 2.69 and 2 at 2.75 Å), 1 Pd at 2.76 Å and 3 Ca (1 at 3.20, 1 at 3.31 and 1 at 3.42 Å) [distorted icosahedron]"}, "lowest_mixture_of_other_formulas": [{"formula": "Ca2Pd4Zn13", "space_group": "R3m", "share_of_atoms": 0.5, "formation_energy_eV_per_atom": -0.43, "structure_is_from": "our own calculations"}, {"formula": "Ca4Zn51", "space_group": "R-3", "share_of_atoms": 0.327, "formation_energy_eV_per_atom": -0.196, "structure_is_from": "the Materials Project"}, {"formula": "CaZn5", "space_group": "P6/mmm", "share_of_atoms": 0.173, "formation_energy_eV_per_atom": -0.263, "structure_is_from": "the Materials Project"}], "energy_above_that_mixture_meV_per_atom": 12}, "structure": {"cell": {"a": 8.967, "c": 12.917}, "sites": [["Ca", "6c", 0, 0, 0.3391], ["Pd", "6c", 0, 0, 0.1083], ["Zn", "9d", 0.5, 0, 0.5], ["Zn", "18f", 0.2877, 0, 0], ["Zn", "18h", 0.1657, 0.8343, 0.4865]], "relaxed_in": "r²SCAN", "before_relaxation": {"source": "a calculated one from the Alexandria database", "space_group": "R-3m", "cell": {"a": 9.072, "c": 13.139}, "sites": [["Ca", "6c", 0, 0, 0.3391], ["Pd", "6c", 0, 0, 0.1089], ["Zn", "9d", 0.5, 0, 0.5], ["Zn", "18f", 0.2886, 0, 0], ["Zn", "18h", 0.1655, 0.8345, 0.4846]]}}, "notes_on_the_results": {"notes": ["The relaxed crystal is itself among the listed phases, one from Alexandria.", "No lower state came from starting with parallel spins.", "Its electrons could fill whole bands, but these overlap the next by at least 1.46 eV."]}, "run_times": {"relaxation_and_ground_state": ["The learned potential PET-MAD, first guess at the structure, which DFT may not use (19 atoms): 15 s on 4 vCPUs (AMD EPYC).", "r²SCAN single point, 2 runs (19 atoms): 18 s (112 k-points, light settings) and 23 s (32 k-points, spin-polarised) on 4 vCPUs (AMD EPYC).", "r²SCAN single point, 3 runs (19 atoms): from 9 s (112 k-points, spin-polarised, light settings) to 11 s (400 k-points) on 16 vCPUs (AMD EPYC), summing to 30 s.", "r²SCAN relaxation (19 atoms, 175 k-points, 4 steps): 12 s on 16 vCPUs (AMD EPYC).", "r²SCAN single point with band energies (19 atoms, 175 k-points, bands at 98 k-points): 21 s on 16 vCPUs (AMD EPYC).", "Together these used 21 vCPU-minutes."]}}